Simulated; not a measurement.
{"formula": "Cr2ZrSe4", "space_group": "C2/m", "property": "magnetic ground state among collinear orders", "method": {"name": "r²SCAN", "program": "dft", "known_error": "On metals of V to Ni other than oxides and halides in our tests, it told rightly whether a magnet has a net moment or is an antiferromagnet in 82 of 96, made strong magnets' net moments 14% too large on average, and gave moments to 13 of 22 that have no magnetic order. Its competing phases and elements may have used any of our builds. Put on one zero, their energies agreed within 0.13 meV per atom in nine of ten, but about one magnetic run in fifty ended in another state."}, "notes": ["The moments are spins alone, and a site's is that within a sphere whose radius is about 0.4 of its atom's shortest bond.", "A label such as Se1 counts that element's sites, in the structure's order.", "The polarisation is averaged over about 0.1 eV.", "Moments that are too large can reverse the polarisation's sign, as they do in iron.", "In our tests r²SCAN made most magnetic metals' net moments too large, a few by over half. A weak moment can be several times too large, and even a large one may not be real.", "Without a U, r²SCAN can turn an insulating sulfide or selenide with moments into a metal, as r²SCAN did GaV₄S₈ in our tests, though most such metals had no gap in HSE06 either.", "r²SCAN puts the magnetic metals Cr, Fe and Co too low in energy beside many of their compounds, so this crystal's energy above the hull may be too high."], "caution": "Some of these results are doubtful; see the notes after them.", "values": {"magnetic_order": "ferromagnetic", "kind_of_order_is_decided_in_this_method": true, "net_moment_μB_per_formula_unit": 7.58, "magnetisation_T": 0.59, "site_moments_μB": {"Cr": 3.31, "Zr": 0.35, "Se1": -0.12, "Se2": -0.07}, "spin_polarisation_at_fermi_level_percent": 70, "list_of_orders": [{"order": "parallel spins", "energy_meV_per_magnetic_atom": 0}, {"order": "spins opposed in none of the Cr–Cr pairs at 3.57 Å, all at 3.99 Å and all at 5.96 Å", "energy_meV_per_magnetic_atom": 51}, {"order": "spins opposed in all of the Cr–Cr pairs at 3.57 Å, none at 3.99 Å and all at 5.96 Å", "energy_meV_per_magnetic_atom": 66}, {"order": "spins opposed in all of the Cr–Cr pairs at 3.57 Å, all at 3.99 Å and none at 5.96 Å", "energy_meV_per_magnetic_atom": 84}]}, "structure": {"cell": {"a": 14.071, "b": 3.705, "c": 6.573, "beta": 118.25}, "sites": [["Cr", "4i", 0.2599, 0, 0.2417], ["Zr", "2a", 0, 0, 0], ["Se", "4i", 0.1293, 0, 0.8034], ["Se", "4i", 0.3635, 0, 0.6983]], "relaxed_in": "r²SCAN", "starting_structure": "a calculated one from the Open Quantum Materials Database"}, "ground_state": {"method": "r²SCAN", "program": "dft", "energy_above_hull_meV_per_atom": 42}, "notes_on_the_results": {"notes": ["By their coarse meshes of k-points, the list's energies can be several meV off.", "This is the lowest state found from 13 collinear starts. The list's distances and energies, per Cr, are from rougher runs with fewer k-points, on the structure relaxed from parallel spins. With the two compared states relaxed and with the full k-points, the best other state lies 45 meV per Cr higher. The list leaves out further states, from +84 up."]}}